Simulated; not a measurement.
{"formula": "LiCdSBr", "space_group": "P3m1", "property": "Bader charges", "method": {"name": "r²SCAN+rVV10, with Bader's analysis of the density", "program": "our DFT code", "known_error": "In our tests on over 100 crystals, our DFT code's and VASP's mean charges of an element differed by 0.01 e in the median, and by about 0.3 e at most, in perchlorates, where our DFT code's match a calculation with all the electrons."}, "notes": ["A Bader charge is not an oxidation state: in a salt it's usually smaller, and in an alloy it also counts how the atoms share the space.", "Our own script averages the atoms' charges, and gives any maximum of the density on a bond between two like atoms of a non-metal or metalloid to those atoms.", "The remaining notes are on the crystal's structure and ground state.", "The gap in r²SCAN+rVV10 is typically 20 to 30% too narrow, by our tests."], "structure": {"cell": {"a": 4.164, "c": 6.669}, "sites": [["Li", "1a", 0, 0, 0], ["Cd", "1b", "1/3", "2/3", 0.4567], ["S", "1a", 0, 0, 0.3583], ["Br", "1b", "1/3", "2/3", 0.8738]], "relaxed_in": "r²SCAN+rVV10", "starting_structure": "a calculated one from the Alexandria database"}, "values": {"mean_charges_e": {"Li": 0.89, "Cd": 0.95, "S": -1.04, "Br": -0.8}, "mean_basin_volumes_Å3": {"Li": 3.8, "Cd": 20.7, "S": 33.1, "Br": 42.4}}, "ground_state": {"method": "r²SCAN+rVV10", "program": "our DFT code", "energy_above_hull_meV_per_atom": 54, "magnetic_order": "none"}, "run_times": {"this_property": ["Our DFT code, r²SCAN+rVV10 single point with Bader charges (4 atoms, 450 k-points): 14 s on 4 vCPUs (Intel Xeon)."]}}